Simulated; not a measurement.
{"series": "AlN with 8 X on cation sites and 8 Zr on cation sites, in a cell of 48 formula units, as a film at -1% strain", "what_changes": "the element X", "about": "These values are gathered from the members' own records, and the series may have further members that aren't given here. A pair of members is compared in the methods that have both. The methods disagree on it if two put it in opposite orders, each by more than any stated margin, and it's otherwise too close to tell if one is within that margin. Signs are counted likewise. A percentage is null where the mean size is within the margin. Agreement between methods doesn't show that they're right.", "quantities": [{"quantity": "the wurtzite phase's gap, in eV", "methods_and_checks": ["DFT, from structures that the learned potential PET-MAD proposed. Each semilocal functional has its own relaxations, and any other method is a single point on those of r²SCAN+rVV10. A film is a bulk cell, strained from its own composition's stress-free wurtzite phase. The gap counts a defect's level. The nearest checks against measurements follow. The HSE06 gap, against AlScN, AlBN, AlYN and ZnMgO films: 12% off on 13 values (mark 10%); the changes are 39% off; 7 of 8 go the right way. This missed our marks."], "members": [{"member": "Mg", "r²SCAN+rVV10": 2.43, "r²SCAN": 2.45, "PBEsol": 2.06, "LDA": 2.04, "HSE06": 3.23}, {"member": "Ca", "r²SCAN+rVV10": 1.93, "r²SCAN": 1.95, "PBEsol": 1.6, "LDA": 1.56, "HSE06": 2.69}, {"member": "Zn", "r²SCAN+rVV10": 2.14, "r²SCAN": 2.17, "PBEsol": 1.81, "LDA": 1.77, "HSE06": 2.94}], "agreement": {"margin": 0.03, "all methods": {"on_each_member's_sign": {"agree": 3, "disagree": 0}, "on_each_pair's_order": {"agree": 3, "disagree": 0}}, "r²SCAN against r²SCAN+rVV10": {"on_each_member's_sign": {"agree": 3, "disagree": 0}, "on_each_pair's_order": {"agree": 3, "disagree": 0}, "mean_difference": 0.0233, "mean_absolute_difference_as_percent_of_the_mean_size": 1.1, "mean_absolute_difference_in_changes_between_members_as_percent_of_their_mean_size": 2.0}, "PBEsol against r²SCAN+rVV10": {"on_each_member's_sign": {"agree": 3, "disagree": 0}, "on_each_pair's_order": {"agree": 3, "disagree": 0}, "mean_difference": -0.343, "mean_absolute_difference_as_percent_of_the_mean_size": 15.8, "mean_absolute_difference_in_changes_between_members_as_percent_of_their_mean_size": 8.0}, "LDA against r²SCAN+rVV10": {"on_each_member's_sign": {"agree": 3, "disagree": 0}, "on_each_pair's_order": {"agree": 3, "disagree": 0}, "mean_difference": -0.377, "mean_absolute_difference_as_percent_of_the_mean_size": 17.4, "mean_absolute_difference_in_changes_between_members_as_percent_of_their_mean_size": 4.0}, "HSE06 against r²SCAN+rVV10": {"on_each_member's_sign": {"agree": 3, "disagree": 0}, "on_each_pair's_order": {"agree": 3, "disagree": 0}, "mean_difference": 0.787, "mean_absolute_difference_as_percent_of_the_mean_size": 36.3, "mean_absolute_difference_in_changes_between_members_as_percent_of_their_mean_size": 8.0}}}, {"quantity": "the barrier to uniform reversal by the layered hexagonal structure, in meV per formula unit", "methods_and_checks": ["DFT, from structures that the learned potential PET-MAD proposed. Each semilocal functional has its own relaxations, and any other method is a single point on those of r²SCAN+rVV10. A film is a bulk cell, strained from its own composition's stress-free wurtzite phase. A barrier is its top over the starting state, so it leaves out the larger climb from any lower structure on the way. Barriers have no measured values. The nearest checks against measurements follow, for r²SCAN+rVV10. The steepest slope of a uniform reversal's energy against its polarisation, in stress-free cells, against alloy films' coercive fields: 4.0 times as large on 9 values (mark 50%). This missed our marks. In clamped AlScN it's 6 times. Films switch by nuclei and moving walls. That slope's relative changes, against those of coercive fields: the changes are 39% off; 12 of 14 go the right way. This met our marks."], "members": [{"member": "Mg", "r²SCAN+rVV10": 322.5, "r²SCAN": 328.8, "PBEsol": 284.6, "LDA": 286.5, "HSE06": 315.5}, {"member": "Ca", "r²SCAN+rVV10": 364.0, "r²SCAN": 371.0, "PBEsol": 321.7, "LDA": 321.2, "HSE06": 361.8}, {"member": "Zn", "r²SCAN+rVV10": 377.0, "r²SCAN": 379.6, "PBEsol": 340.2, "LDA": 349.4, "HSE06": 374.0}], "agreement": {"margin": 2.0, "all methods": {"on_each_member's_sign": {"agree": 3, "disagree": 0}, "on_each_pair's_order": {"agree": 3, "disagree": 0}}, "r²SCAN against r²SCAN+rVV10": {"on_each_member's_sign": {"agree": 3, "disagree": 0}, "on_each_pair's_order": {"agree": 3, "disagree": 0}, "mean_difference": 5.3, "mean_absolute_difference_as_percent_of_the_mean_size": 1.5, "mean_absolute_difference_in_changes_between_members_as_percent_of_their_mean_size": 8.1}, "PBEsol against r²SCAN+rVV10": {"on_each_member's_sign": {"agree": 3, "disagree": 0}, "on_each_pair's_order": {"agree": 3, "disagree": 0}, "mean_difference": -39.0, "mean_absolute_difference_as_percent_of_the_mean_size": 11.0, "mean_absolute_difference_in_changes_between_members_as_percent_of_their_mean_size": 10.1}, "LDA against r²SCAN+rVV10": {"on_each_member's_sign": {"agree": 3, "disagree": 0}, "on_each_pair's_order": {"agree": 3, "disagree": 0}, "mean_difference": -35.5, "mean_absolute_difference_as_percent_of_the_mean_size": 10.0, "mean_absolute_difference_in_changes_between_members_as_percent_of_their_mean_size": 27.9}, "HSE06 against r²SCAN+rVV10": {"on_each_member's_sign": {"agree": 3, "disagree": 0}, "on_each_pair's_order": {"agree": 3, "disagree": 0}, "mean_difference": -4.07, "mean_absolute_difference_as_percent_of_the_mean_size": 1.1, "mean_absolute_difference_in_changes_between_members_as_percent_of_their_mean_size": 8.8}}}, {"quantity": "the barrier on the lowest free path found, in meV per formula unit", "methods_and_checks": ["DFT, from structures that the learned potential PET-MAD proposed. Each semilocal functional has its own relaxations, and any other method is a single point on those of r²SCAN+rVV10. A film is a bulk cell, strained from its own composition's stress-free wurtzite phase. A barrier is its top over the starting state, so it leaves out the larger climb from any lower structure on the way. On a free path the rows of atoms needn't reverse in step, so its barrier depends on the cell's size. The main method is r²SCAN+rVV10. The other methods have only the saddle that is highest in the main one. Barriers have no measured values. The nearest checks against measurements follow, for r²SCAN+rVV10. The steepest slope of a uniform reversal's energy against its polarisation, in stress-free cells, against alloy films' coercive fields: 4.0 times as large on 9 values (mark 50%). This missed our marks. In clamped AlScN it's 6 times. Films switch by nuclei and moving walls. That slope's relative changes, against those of coercive fields: the changes are 39% off; 12 of 14 go the right way. This met our marks."], "members": [{"member": "Mg", "r²SCAN+rVV10": 65.6, "r²SCAN": 62.7, "PBEsol": 65.1, "LDA": 66.8, "HSE06": 62.6}, {"member": "Ca", "r²SCAN+rVV10": 26.3, "r²SCAN": 23.6, "PBEsol": 29.4, "LDA": 30.2, "HSE06": 21.1}, {"member": "Zn", "r²SCAN+rVV10": 75.6, "r²SCAN": 71.7, "PBEsol": 74.0, "LDA": 76.2, "HSE06": 70.8}], "agreement": {"margin": 2.0, "all methods": {"on_each_member's_sign": {"agree": 3, "disagree": 0}, "on_each_pair's_order": {"agree": 3, "disagree": 0}}, "r²SCAN against r²SCAN+rVV10": {"on_each_member's_sign": {"agree": 3, "disagree": 0}, "on_each_pair's_order": {"agree": 3, "disagree": 0}, "mean_difference": -3.17, "mean_absolute_difference_as_percent_of_the_mean_size": 5.7, "mean_absolute_difference_in_changes_between_members_as_percent_of_their_mean_size": 2.4}, "PBEsol against r²SCAN+rVV10": {"on_each_member's_sign": {"agree": 3, "disagree": 0}, "on_each_pair's_order": {"agree": 3, "disagree": 0}, "mean_difference": 0.333, "mean_absolute_difference_as_percent_of_the_mean_size": 3.1, "mean_absolute_difference_in_changes_between_members_as_percent_of_their_mean_size": 9.5}, "LDA against r²SCAN+rVV10": {"on_each_member's_sign": {"agree": 3, "disagree": 0}, "on_each_pair's_order": {"agree": 3, "disagree": 0}, "mean_difference": 1.9, "mean_absolute_difference_as_percent_of_the_mean_size": 3.4, "mean_absolute_difference_in_changes_between_members_as_percent_of_their_mean_size": 6.7}, "HSE06 against r²SCAN+rVV10": {"on_each_member's_sign": {"agree": 3, "disagree": 0}, "on_each_pair's_order": {"agree": 3, "disagree": 0}, "mean_difference": -4.33, "mean_absolute_difference_as_percent_of_the_mean_size": 7.8, "mean_absolute_difference_in_changes_between_members_as_percent_of_their_mean_size": 4.5}}}, {"quantity": "the polarisation that reverses by the layered hexagonal structure, in μC/cm²", "methods_and_checks": ["DFT, from structures that the learned potential PET-MAD proposed. Each semilocal functional has its own relaxations, and any other method is a single point on those of r²SCAN+rVV10. A film is a bulk cell, strained from its own composition's stress-free wurtzite phase. The nearest checks against measurements follow, for r²SCAN+rVV10. The polarisation, against the remanent one of AlScN, AlBN, AlYN, AlGdN, GaScN and ZnMgO films: 7% off on 15 values (mark 10%); the changes are 37% off; 6 of 6 go the right way. This met our marks."], "members": [{"member": "Mg", "r²SCAN+rVV10": 121.0, "r²SCAN": 121.1, "PBEsol": 119.8, "LDA": 121.1}, {"member": "Ca", "r²SCAN+rVV10": 116.9, "r²SCAN": 116.8, "PBEsol": 116.0, "LDA": 117.1}, {"member": "Zn", "r²SCAN+rVV10": 124.6, "r²SCAN": 124.5, "PBEsol": 123.8, "LDA": 125.4}], "agreement": {"margin": 0.3, "all methods": {"on_each_member's_sign": {"agree": 3, "disagree": 0}, "on_each_pair's_order": {"agree": 3, "disagree": 0}}, "r²SCAN against r²SCAN+rVV10": {"on_each_member's_sign": {"agree": 3, "disagree": 0}, "on_each_pair's_order": {"agree": 3, "disagree": 0}, "mean_difference": -0.0333, "mean_absolute_difference_as_percent_of_the_mean_size": 0.1, "mean_absolute_difference_in_changes_between_members_as_percent_of_their_mean_size": 2.6}, "PBEsol against r²SCAN+rVV10": {"on_each_member's_sign": {"agree": 3, "disagree": 0}, "on_each_pair's_order": {"agree": 3, "disagree": 0}, "mean_difference": -0.967, "mean_absolute_difference_as_percent_of_the_mean_size": 0.8, "mean_absolute_difference_in_changes_between_members_as_percent_of_their_mean_size": 5.2}, "LDA against r²SCAN+rVV10": {"on_each_member's_sign": {"agree": 3, "disagree": 0}, "on_each_pair's_order": {"agree": 3, "disagree": 0}, "mean_difference": 0.367, "mean_absolute_difference_as_percent_of_the_mean_size": 0.3, "mean_absolute_difference_in_changes_between_members_as_percent_of_their_mean_size": 9.1}}}]}